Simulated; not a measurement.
{"formula": "HgTe", "space_group": "P3_221", "property": "point defect", "of": {"defect": "Li on Hg's site"}, "method": {"name": "r²SCAN+rVV10 supercell at one k-point, searched from several starting structures in PBEsol, corrected for its size, and set against HSE06's band edges", "program": "VASP 6.6.1, with our DFT code for the band edges and the permittivity, and pydefect 0.10.1 for the correction", "known_error": "Twenty-four acceptors' levels were 0.26 eV from measured ones on average, and mostly too deep; formation energies were 0.5 eV off for Schottky and Frenkel pairs, nearly all in halides, and a like calculation of neutral oxygen vacancies was 0.8 eV off."}, "notes": ["Charges from +1 to −1 were calculated, in a supercell of 54 atoms whose images lie 13.0 Å apart. There, at one mean-value k-point, away from Γ, VASP relaxed eight defect structures with PBEsol, and then, with r²SCAN+rVV10, the best at each charge that the defect held. A relaxation stops, often at its first step in the second functional, once it is predicted to gain under 4 meV more in the first or 8 meV in the second, and that gain is counted. One that runs out of steps may have up to 50 meV left. The size correction (after Kumagai and Oba) uses a static permittivity of 28 to 42 by axis.", "The remaining notes are on the crystal's structure and ground state.", "Without spin–orbit coupling, a narrow gap in r²SCAN+rVV10 of a compound of Sb, Te, Hg or Tl can be too wide as well as too narrow."], "caution": "Some of these results are doubtful; see the notes after them.", "structure": {"cell": {"a": 4.558, "c": 10.284}, "sites": [["Hg", "3a", 0.3374, 0, "2/3"], ["Te", "3b", 0.4695, 0, "1/6"]], "relaxed_in": "r²SCAN+rVV10", "starting_structure": "a calculated one from the Materials Project"}, "values": {"host_band_gap_eV": 0.95, "stable_charges": [1, -1], "further_charges_may_be_stable": true, "transition_levels": [{"charges": "+1/-1", "above_valence_band_eV": 0.06, "below_conduction_band_eV": 0.89}], "formation_energy_with_fermi_level_at_valence_band_top_eV": {"+1": 0.5, "-1": 0.63}, "formation_energy_with_fermi_level_in_mid_gap_eV": 0.15, "growth_for_these_energies": {"favours_the_defect": "most", "chemical_potentials_from_elements_at_0_K_eV": {"Li": -1.77, "Hg": -0.3}, "in_equilibrium_with": ["elemental Te", "solid Li₂Te from the Materials Project"]}}, "ground_state": {"method": "r²SCAN+rVV10", "program": "our DFT code", "energy_above_hull_meV_per_atom": 9, "magnetic_order": "none"}, "notes_on_the_results": {"notes": ["Aligned by the mean electrostatic potential, HSE06's valence-band top lies 0.18 eV below r²SCAN+rVV10's, and its conduction-band bottom 0.11 eV above r²SCAN+rVV10's, whose gap is 0.66 eV with the supercell's settings. These values leave out spin–orbit coupling, which narrows the ground state's gap by 0.04 eV. Unless it is said below, a deep level stays put while those edges move, so its depth changes by that edge's shift.", "The level (+1/−1) takes more than one electron at once, but there the charge 0 lies 0.05 eV higher by a hydrogen-like estimate, so near that a negative U isn't shown.", "At a charge of −1, it has 4 Te at 2.74 to 2.98 Å, where Hg had 4 Te at 2.73 to 3.19 Å, and lies 0.4 Å off the site. At a charge of +1, it has 5 Te at 2.76 to 3.38 Å, where Hg had 4 Te at 2.73 to 3.19 Å, and lies 0.9 Å off the site, and one Hg atom has moved 1.0 Å away from the defect's site.", "With the Fermi level less than 0.33 eV below the conduction-band bottom its energy is below zero, so it would form until it had pushed the Fermi level back.", "The level (+1/−1) lies so near the valence-band top that the charge +1 may not be stable. Places off the site weren't searched at a charge of −1, and so small an ion may lie lower at one. This Li has no valence electron left to give once the defect's charge is −1, so at +1 the further holes are on the host's atoms, some of which may have formed a new bond. Only the nearest neighbours are listed, so longer bonds may be left out.", "The remaining notes are on the crystal's structure and ground state.", "The crystal lies 9 meV per atom above another structure of this formula, a measured one (COD 1537778) in space group F-43m."]}, "run_times": {"this_property": ["Our DFT code, r²SCAN single point, 2 runs (6 atoms): 9 s (75 k-points) and 18 s (243 k-points) on 4 vCPUs (Intel Xeon Platinum 8488C).", "Our DFT code, r²SCAN single point with band energies, 3 runs (6 atoms, 144 k-points): from 12 s (bands at 18 k-points) to 29 s (bands at 113 k-points) on 4 vCPUs, summing to 59 s.", "Our DFT code, HSE06 single point with band energies (6 atoms, 108 k-points, bands at 4 k-points): 56 s on 16 vCPUs (AMD EPYC).", "Our DFT code, r²SCAN DFPT Γ-point phonons, permittivity and Born charges with their ground state (6 atoms, 144 k-points, 576-point k-mesh for the density and further k-points of its own for the field's response): 76 s on 16 vCPUs (AMD EPYC).", "pydefect, finite-size charge corrections, 7 runs: 2 to 3 s each on 4 vCPUs, summing to 16 s.", "Its runs, timed or not, include those on the perfect crystal, and any on an element, but not those behind its hull of competing phases."]}}